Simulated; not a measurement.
{"formula": "Ba2NdNbO6", "space_group": "Fm-3m", "property": "effective masses", "method": {"name": "r²SCAN without spin–orbit coupling or phonons, as the bare bands' conductivity masses, averaged over each edge's carriers at 300 K", "program": "Our DFT code and BoltzTraP2 26.3.1", "known_error": "We have no test with 4f electrons in the core, and in our tests against HSE06 with spin–orbit coupling, r²SCAN's mean masses were 8% off for the electrons of 12 semiconductors and 13% off for the holes of nine, which were mostly too light."}, "notes": ["The distance to the next band is the least at one k-point, among the states within 0.1 eV of the edge.", "Real 4f levels, which are left out, can lie within the gap, and then take the place of a band edge.", "The remaining notes are on the crystal's structure and ground state.", "A real form can lie above another if it is made at high pressure or temperature. DFT can also misrank two forms, as r²SCAN puts rutile above anatase, and hcp Co above bcc.", "Nd is calculated as trivalent, with its 4f electrons held in the core, so their moment and levels are left out. Its PAW file is pslibrary's, regenerated with an added f projector that was set by agreement with VASP.", "The gap in r²SCAN is usually too narrow, but the 4f levels that are left out, above all Pr's and Tb's, can really lie inside a wide gap, and make the real one narrower still."], "caution": "The crystal's structure or ground state is in some doubt; see the notes after the results.", "structure": {"cell": {"a": 8.631}, "sites": [["Ba", "8c", 0.25, 0.25, 0.25], ["Nd", "4a", 0, 0, 0], ["Nb", "4b", 0.5, 0.5, 0.5], ["O", "24e", 0.2691, 0, 0]], "relaxed_in": "r²SCAN", "starting_structure": "a calculated one from the Materials Project"}, "values": {"electron_mass_mₑ": 0.7, "electron_density_of_states_mass_mₑ": 5.4, "effective_density_of_conduction_states_at_300_K_per_cm3": 3.1e+20, "conduction_bottom_at": "X", "distance_to_the_next_conduction_band_eV": 0.0, "hole_mass_mₑ": 2.5, "hole_density_of_states_mass_mₑ": 7.8, "effective_density_of_valence_states_at_300_K_per_cm3": 5.5e+20, "valence_top_at": "Γ", "distance_to_the_next_valence_band_eV": 0.0}, "ground_state": {"method": "r²SCAN", "program": "our DFT code", "energy_above_hull_meV_per_atom": 17, "magnetic_order_without_4f_moments": "none"}, "notes_on_the_results": {"notes": ["The conduction band comes within 0.02 eV of its bottom at Γ too.", "Three bands meet at the valence top, to within 5 meV.", "The remaining notes are on the crystal's structure and ground state.", "The crystal lies 17 meV per atom above another structure of this formula, a measured one (COD 1528499) in space group C2/m."]}, "run_times": {"this_property": ["Our DFT code, r²SCAN single point with band energies, 3 runs (10 atoms, 4×4×4 k-mesh): from 5 s (bands at 1 k-point) to 16 s (bands at 104 k-points) on 4 vCPUs (AMD EPYC), summing to 29 s.", "Our DFT code, r²SCAN single point with band energies, 4 runs (10 atoms, 4×4×4 k-mesh): from 7 s (bands at 247 k-points) to 18 s (bands at 320 k-points) on 16 vCPUs (AMD EPYC), summing to 50 s.", "BoltzTraP2, band interpolation and Boltzmann transport (10 atoms, 9 bands, 506 irreducible k-points): 17 s on 4 vCPUs (AMD EPYC).", "Together these used 16 vCPU-minutes."]}}